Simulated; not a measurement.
{"property": "core-level binding energies and their shifts (XPS)", "surface": "bare hexagonal La₂O₃(0001)", "species": "What this step leaves on the surface.", "step": "Dissociative adsorption, on bare hexagonal La₂O₃(0001): Hf(NMe₂)₄ dissociates at its bond to NMe₂", "equation": "Hf(NMe₂)₄ → Hf(NMe₂)₃* + NMe₂*", "notation": "A star marks what is bound to the surface. NMe₂ is dimethylamido.", "molecules": ["Hf(NMe₂)₄, tetrakis(dimethylamido)hafnium (TDMAH)"], "structure_from": "r²SCAN+rVV10 in our DFT code relaxed it, after a search with a learned potential. In that functional the step's energy is -1.86 eV, where a negative one is downhill. That doesn't show that the step occurs, and the product may have lower forms.", "series": ["Core levels after a step on several surfaces: Hf(NMe₂)₄ dissociates at its bond to NMe₂, changing the surface", "Core levels after a step on bare hexagonal La₂O₃(0001): M(NMe₂)₄ dissociates at its bond to NMe₂, changing the central atom M", "Core levels after a step on bare hexagonal La₂O₃(0001): HfL₄ dissociates at its bond to L, changing the ligand L"], "slab": "The slab was cut from the bulk crystal, with 2 layers of five planes, of which the lowest is held. Its back is bare and relaxed. Here its cell has 54 O, 36 La, Hf, 8 C, 4 N and 24 H in all, on 1.20 nm², which makes 0.83 of the added species per nm².", "definition": "A binding energy is the energy that takes one electron out of that atom's core shell, with the other electrons relaxed and the nuclei held, as in the main line of an X-ray photoelectron spectrum (XPS). It counts from the clean face's vacuum level, with the substrate's own lines held where they are on the clean face, as spectra are aligned in practice. A measured spectrum counts from the sample's Fermi level, and so lies several eV lower, so it's the distances between the lines here, the substrate's included, that compare with one. A shift is this line less the other, so that a positive one is a higher binding energy. Its initial-state part is the change in the depth of the shell's Kohn–Sham level without a hole, and its final-state part is the rest, which is negative where the hole is better screened. Satellites, multiplets and vibrations are left out.", "method": "Plane-wave PAW DFT in VASP 6.6.1, in r²SCAN, HSE06 and PBEsol, all on that one structure, with a cutoff of 450 eV, real-space projectors, Gaussian smearing of 0.05 eV, the Γ point, and the Coulomb kernel cut off across the vacuum. The PAW files are O, La, Hf_sv_GW, C, N_GW and H. Each energy is the difference of two self-consistent total energies, with and without the hole (ΔSCF). The hole is spherical and has no spin, and the rest of the core is frozen. The runs have no spin. The electron leaves the slab. Our own classical correction turns the thin slab, with a hole in every cell, into a thick solid with one hole. It treats the hole as a charge in a layered dielectric (after Komsa and Pasquarello, Phys. Rev. Lett. 110, 095505, 2013), whose permittivity is the slab's own answer to a field in r²SCAN. With a hole the bands' fillings are held, with few or no empty bands, so VASP's warnings of too few bands and of their order are expected. The energy is minimised until a step gains under 3 meV, or for at most 16 steps (twice, if those still gain over 30), in PBEsol from the ground state's orbitals, and then in each other functional from the last one's. That aims at the state which grows out of the ground state, though where the hole pulls an empty level down, electrons can drift into it. Charges are Bader's, from critic2, and count the hole's own. They're only a rough guide to a shift, since a hole makes its atom's basin swell, and the border between two atoms of one element moves easily. So a species' gain of Bader electrons overstates what the hole draws from the slab, most of all where its atom is bonded to the surface. A bond here is a distance within about 0.4 Å of the sum of two covalent radii.", "scale": "The calculation gives only differences, so each functional is made to match one measured line of each element, which no shift depends on: Hf 4f7/2 at 14.2 eV from the Fermi level in hafnium (as given by the X-Ray Data Booklet), with HSE06 made to match r²SCAN on HfCl4 gas instead; N 1s at 405.52 eV in NH3 gas (as given by Jana and Herbert, 2023); C 1s at 290.84 eV in CH4 gas (as given by Wang and Chong, 2025); O 1s at 539.9 eV in H2O gas (as given by Ozaki et al., 2016). ", "known_errors": "Our lab check was on OH, water and small molecules on oxides, half of them on TiO₂. r²SCAN missed 14 measured shifts between two lines of one element in one sample by 0.30 eV on average, or 11% of their mean size (HSE06 by 0.31 eV and PBEsol by 0.29 eV), and by 1.1 at most, and had the right sign in 14 of the 14 of 0.2 eV or more. It missed 4 distances between lines of unlike elements by 0.34 eV on average, or 0.16% (HSE06 by 0.26 eV and PBEsol by 0.53 eV), and by 0.5 at most. That met our own marks. It had no case like this one, with such a species on this sort of substrate, so these values' errors may be larger. A transition metal's own line in a compound is less sure: r²SCAN missed 6 measured shifts of Ti, Cr, Fe and Co between gases by 0.45 eV on average, or 18% (HSE06 by 0.30 eV). The scale of Hf is set in a metallic crystal, and carries over to other materials less well. On such scales r²SCAN's binding energies of gases were off from measurements by -0.1 to +0.1 eV for Sn, -1.2 to -0.3 eV for Ti, -1.1 to -0.3 eV for Cr, +0.3 to +0.4 eV for Fe and +0.2 to +0.9 eV for Co (at most 0.3%), and no other element was tested. A distance between such a line and another element's has that error too, and shifts between like compounds should be surer. On the molecules by which we chose the PAW files, r²SCAN's shifts differed on average from those of all-electron PySCF, whose whole core relaxes, by 0.04 eV for Hf (2%; 3 molecules; 0.25 eV in the final-state part alone), 0.04 eV for N (1%; 8 molecules; 0.02 eV in the final-state part alone), 0.05 eV for C (1%; 10 molecules; 0.03 eV in the final-state part alone) and 0.03 eV for O (2%; 8 molecules; 0.05 eV in the final-state part alone). In tests on a few insulators and semiconductors, a line moved by 0.03 eV on average and 0.16 at most with the holes twice as far apart, at the same coverage (21 holes, in PBEsol); by 0.03 eV on average and 0.10 at most with a thicker slab (9 holes, in PBEsol); by 0.01 eV on average and 0.08 at most with a finer k-mesh (15 holes, in PBEsol); by 0.03 eV on average and 0.13 at most with a cutoff of 600 eV and exact projectors (9 holes, in r²SCAN). Between our thin slabs of one compound, the distance of the substrate's own lines from each other varies by up to about 0.4 eV (0.7 in SrTiO₃). No shift of a surface species from a free molecule was checked against measurements, and such a one also has the error of the face's vacuum level. The lines are for this coverage, and include the field of the species in the other cells. In three PBEsol tests outside metals, a quarter of the coverage moved a line by 0.14 to 0.37 eV, or 14 to 27% of the species' change to the vacuum level. A line also depends on its structure: bonds 0.02 Å shorter moved one molecule's Hf 4f by 0.22 eV.", "doubts_on_the_structure": ["Each line's atom is described by its bonds in the structure that was used."], "not_calculated": "La's line, which charge transfer splits in two.", "substrate": {"about": "Its own lines are of a hole on one atom near the clean slab's middle, which is only 5 Å under its outermost atoms, moved by their initial-state shifts to the mean of that element's atoms there.", "doubt": "The energy of the hole in O was slow to settle, so such a line, and the shifts from it, are less sure.", "binding_energy_eV": {"O 1s": {"r²SCAN": 533.14, "HSE06": 533.09, "PBEsol": 533.43}}, "electronic_permittivity_in_the_slab's_middle_in_r²SCAN": 4.4, "change_of_the_vacuum_level_from_the_clean_face's_in_r²SCAN_eV": 0.27}, "lines": [{"line": "Hf 4f7/2", "atom": "Hf1", "which_is": "Hf in C6H18HfN3, bonded to 3 N, and to 2 O of the surface", "atoms_like_it_with_itself": 1, "bond_lengths_ang": {"N": [2.08, 2.08, 2.16], "surface O": [1.97, 2.19]}, "height_over_the_clean_face's_outermost_heavy_atom_ang": 2.3, "doubt": "Its energy was slow to settle, as La₂O₃'s is without a hole too, and so is a little less sure.", "binding_energy_eV": {"r²SCAN": 19.25, "HSE06": 19.18, "PBEsol": 18.97}, "shifts": [{"from": "free Hf(NMe2)4's Hf bonded to 4 N", "eV": {"r²SCAN": -0.95, "HSE06": -1.01, "PBEsol": -0.95}, "initial-state_part_in_r²SCAN_eV": -0.11, "final-state_part_in_r²SCAN_eV": -0.84}], "in_r²SCAN": {"bader_charge_without_and_with_the_hole_e": [2.42, 2.47], "species'_gain_of_bader_electrons_with_the_hole": 0.35, "correction_for_the_hole's_images_already_included_eV": 3.32}}, {"line": "N 1s", "atom": "N2", "which_is": "N in C2H6N, bonded to 2 C, and to 2 La of the surface", "atoms_like_it_with_itself": 1, "bond_lengths_ang": {"C": [1.45, 1.47], "surface La": [2.56, 2.69]}, "height_over_the_clean_face's_outermost_heavy_atom_ang": 0.9, "doubt": "Its energy was slow to settle, as La₂O₃'s is without a hole too, and so is a little less sure.", "binding_energy_eV": {"r²SCAN": 401.89, "HSE06": 401.94, "PBEsol": 402.01}, "shifts": [{"from": "free Hf(NMe2)4's N bonded to 2 C and Hf", "eV": {"r²SCAN": -1.07, "HSE06": -1.06, "PBEsol": -1.12}, "initial-state_part_in_r²SCAN_eV": 0.01, "final-state_part_in_r²SCAN_eV": -1.08}], "in_r²SCAN": {"bader_charge_without_and_with_the_hole_e": [-1.27, -1.21], "species'_gain_of_bader_electrons_with_the_hole": 0.19, "correction_for_the_hole's_images_already_included_eV": 3.12}}, {"line": "C 1s", "atom": "C3", "which_is": "C in C2H6N, bonded to 3 H and N, and to La of the surface", "atoms_like_it_with_itself": 1, "bond_lengths_ang": {"H": [1.1, 1.1, 1.1], "N": [1.47], "surface La": [3.06]}, "height_over_the_clean_face's_outermost_heavy_atom_ang": 1.9, "doubt": "Its energy was slow to settle, as La₂O₃'s is without a hole too, and so is a little less sure.", "binding_energy_eV": {"r²SCAN": 289.83, "HSE06": 289.87, "PBEsol": 289.75}, "shifts": [{"from": "free Hf(NMe2)4's C bonded to 3 H and N (the mean of 8 such atoms, at 290.92 eV in r²SCAN, which lie from 290.85 to 290.98)", "eV": {"r²SCAN": -1.08, "HSE06": -1.07, "PBEsol": -1.14}, "initial-state_part_in_r²SCAN_eV": 0.2, "final-state_part_in_r²SCAN_eV": -1.28}], "in_r²SCAN": {"bader_charge_without_and_with_the_hole_e": [0.38, -0.79], "species'_gain_of_bader_electrons_with_the_hole": 0.14, "correction_for_the_hole's_images_already_included_eV": 3.2}}, {"line": "C 1s", "atom": "C4", "which_is": "C in C2H6N, bonded to 3 H and N, and to La of the surface", "atoms_like_it_with_itself": 1, "bond_lengths_ang": {"H": [1.1, 1.11, 1.11], "N": [1.45], "surface La": [3.11]}, "height_over_the_clean_face's_outermost_heavy_atom_ang": 1.7, "doubt": "Its energy was slow to settle, as La₂O₃'s is without a hole too, and so is a little less sure.", "binding_energy_eV": {"r²SCAN": 290.3, "HSE06": 290.37, "PBEsol": 290.2}, "shifts": [{"from": "free Hf(NMe2)4's C bonded to 3 H and N (the mean of 8 such atoms, at 290.92 eV in r²SCAN, which lie from 290.85 to 290.98)", "eV": {"r²SCAN": -0.62, "HSE06": -0.56, "PBEsol": -0.69}, "initial-state_part_in_r²SCAN_eV": 0.7, "final-state_part_in_r²SCAN_eV": -1.32}], "in_r²SCAN": {"bader_charge_without_and_with_the_hole_e": [0.35, -0.77], "species'_gain_of_bader_electrons_with_the_hole": 0.16, "correction_for_the_hole's_images_already_included_eV": 3.16}}, {"line": "N 1s", "atom": "N5", "which_is": "N in C6H18HfN3, bonded to 2 C and Hf, and to La of the surface", "atoms_like_it_with_itself": 1, "bond_lengths_ang": {"C": [1.45, 1.46], "Hf": [2.16], "surface La": [2.69]}, "height_over_the_clean_face's_outermost_heavy_atom_ang": 2.1, "doubt": "Its energy was slow to settle, as La₂O₃'s is without a hole too, and so is a little less sure.", "binding_energy_eV": {"r²SCAN": 402.08, "HSE06": 402.14, "PBEsol": 402.22}, "shifts": [{"from": "free Hf(NMe2)4's N bonded to 2 C and Hf", "eV": {"r²SCAN": -0.88, "HSE06": -0.86, "PBEsol": -0.91}, "initial-state_part_in_r²SCAN_eV": 0.1, "final-state_part_in_r²SCAN_eV": -0.98}], "in_r²SCAN": {"bader_charge_without_and_with_the_hole_e": [-1.3, -1.21], "species'_gain_of_bader_electrons_with_the_hole": 0.2, "correction_for_the_hole's_images_already_included_eV": 3.26}}, {"line": "N 1s", "atom": "N6", "which_is": "N in C6H18HfN3, bonded to 2 C and Hf", "atoms_like_it_with_itself": 2, "bond_lengths_ang": {"C": [1.44, 1.45], "Hf": [2.08]}, "height_over_the_clean_face's_outermost_heavy_atom_ang": 3.8, "doubt": "Its energy was slow to settle, as La₂O₃'s is without a hole too, and so is a little less sure.", "binding_energy_eV": {"r²SCAN": 401.48, "HSE06": 401.51, "PBEsol": 401.67}, "shifts": [{"from": "free Hf(NMe2)4's N bonded to 2 C and Hf", "eV": {"r²SCAN": -1.47, "HSE06": -1.49, "PBEsol": -1.46}, "initial-state_part_in_r²SCAN_eV": -0.65, "final-state_part_in_r²SCAN_eV": -0.82}], "in_r²SCAN": {"bader_charge_without_and_with_the_hole_e": [-1.29, -1.2], "species'_gain_of_bader_electrons_with_the_hole": 0.19, "range_of_the_like_atoms'_initial-state_shifts_from_this_one_eV": [0.0, 0.26], "correction_for_the_hole's_images_already_included_eV": 3.49}}, {"line": "C 1s", "atom": "C7", "which_is": "C in C6H18HfN3, bonded to 3 H and N", "atoms_like_it_with_itself": 6, "bond_lengths_ang": {"H": [1.09, 1.1, 1.1], "N": [1.45]}, "height_over_the_clean_face's_outermost_heavy_atom_ang": 4.5, "doubt": "Its energy was slow to settle, as La₂O₃'s is without a hole too, and so is a little less sure.", "binding_energy_eV": {"r²SCAN": 289.62, "HSE06": 289.64, "PBEsol": 289.58}, "shifts": [{"from": "free Hf(NMe2)4's C bonded to 3 H and N (the mean of 8 such atoms, at 290.92 eV in r²SCAN, which lie from 290.85 to 290.98)", "eV": {"r²SCAN": -1.3, "HSE06": -1.3, "PBEsol": -1.31}, "initial-state_part_in_r²SCAN_eV": -0.43, "final-state_part_in_r²SCAN_eV": -0.87}], "in_r²SCAN": {"bader_charge_without_and_with_the_hole_e": [0.38, -0.74], "species'_gain_of_bader_electrons_with_the_hole": 0.18, "range_of_the_like_atoms'_initial-state_shifts_from_this_one_eV": [-0.06, 0.63], "correction_for_the_hole's_images_already_included_eV": 3.55}}, {"line": "O 1s", "atom": "O8", "which_is": "surface O bonded to 3 La, and to Hf of the species", "atoms_like_it_with_itself": 1, "bond_lengths_ang": {"La": [2.37, 2.49, 2.5], "species Hf": [2.19]}, "height_over_the_clean_face's_outermost_heavy_atom_ang": 0.5, "doubt": "Its energy was slow to settle, as La₂O₃'s is without a hole too, and so is a little less sure.", "binding_energy_eV": {"r²SCAN": 533.4, "HSE06": 533.37, "PBEsol": 533.6}, "shifts": [{"from": "the substrate's own line", "eV": {"r²SCAN": 0.26, "HSE06": 0.28, "PBEsol": 0.17}, "initial-state_part_in_r²SCAN_eV": 0.1, "final-state_part_in_r²SCAN_eV": 0.16}], "in_r²SCAN": {"bader_charge_without_and_with_the_hole_e": [-1.38, -0.85], "correction_for_the_hole's_images_already_included_eV": 3.1}}, {"line": "O 1s", "atom": "O9", "which_is": "surface O bonded to 2 La, and to Hf of the species", "atoms_like_it_with_itself": 1, "bond_lengths_ang": {"La": [2.42, 2.43], "species Hf": [1.97]}, "height_over_the_clean_face's_outermost_heavy_atom_ang": 1.1, "doubt": "Its energy was slow to settle, as La₂O₃'s is without a hole too, and so is a little less sure.", "binding_energy_eV": {"r²SCAN": 533.32, "HSE06": 533.28, "PBEsol": 533.53}, "shifts": [{"from": "the substrate's own line", "eV": {"r²SCAN": 0.18, "HSE06": 0.19, "PBEsol": 0.11}, "initial-state_part_in_r²SCAN_eV": -0.06, "final-state_part_in_r²SCAN_eV": 0.24}], "in_r²SCAN": {"bader_charge_without_and_with_the_hole_e": [-1.3, -0.8], "correction_for_the_hole's_images_already_included_eV": 3.16}}, {"line": "O 1s", "atom": "O10", "which_is": "surface O bonded to 4 La", "atoms_like_it_with_itself": 1, "bond_lengths_ang": {"La": [2.31, 2.35, 2.35, 2.55]}, "height_over_the_clean_face's_outermost_heavy_atom_ang": -1.0, "doubt": "Its energy was slow to settle, as La₂O₃'s is without a hole too, and so is a little less sure.", "binding_energy_eV": {"r²SCAN": 532.98, "HSE06": 532.95, "PBEsol": 533.25}, "shifts": [{"from": "the substrate's own line", "eV": {"r²SCAN": -0.16, "HSE06": -0.15, "PBEsol": -0.18}, "initial-state_part_in_r²SCAN_eV": -0.27, "final-state_part_in_r²SCAN_eV": 0.11}], "in_r²SCAN": {"bader_charge_without_and_with_the_hole_e": [-1.35, -0.84], "correction_for_the_hole's_images_already_included_eV": 2.98}}, {"line": "O 1s", "atom": "O11", "which_is": "surface O bonded to 6 La", "atoms_like_it_with_itself": 1, "bond_lengths_ang": {"La": [2.59, 2.67, 2.76, 2.78, 2.82, 2.96]}, "height_over_the_clean_face's_outermost_heavy_atom_ang": -1.9, "doubt": "Its energy was slow to settle, as La₂O₃'s is without a hole too, and so is a little less sure.", "binding_energy_eV": {"r²SCAN": 532.95, "HSE06": 532.9, "PBEsol": 533.17}, "shifts": [{"from": "the substrate's own line", "eV": {"r²SCAN": -0.19, "HSE06": -0.19, "PBEsol": -0.25}, "initial-state_part_in_r²SCAN_eV": 0.04, "final-state_part_in_r²SCAN_eV": -0.23}], "in_r²SCAN": {"bader_charge_without_and_with_the_hole_e": [-1.44, -0.87], "correction_for_the_hole's_images_already_included_eV": 2.94}}], "agreement_of_the_functionals": {"shifts_whose_sign_they_agree_on": 11, "shifts_whose_sign_they_disagree_on": 0, "their_mean_span": "0.06 eV, or 9% of the shifts' mean size"}, "clean_face's_top_atoms'_binding_energies_in_r²SCAN_eV": ["O bonded to 3 La, 0.0 Å deep: 533.11", "O bonded to 6 La, 2.1 Å deep: 532.89"], "structure": {"about": "In Å, with z along the outward normal. The atoms with lines are numbered, and the rest of the species and the slab's nearest atoms follow.", "cell_ang": [[11.786, 0.0, 0.0], [-5.893, 10.207, 0.0], [0.0, 0.0, 27.0]], "atoms": ["Hf1 0.00 0.00 0.00", "N2 2.57 3.34 -1.36", "C3 1.47 3.59 -0.43", "C4 3.81 3.36 -0.62", "N5 -0.78 -2.00 -0.25", "N6 -1.29 0.55 1.53", "C7 1.98 1.07 2.22", "O8 1.09 -0.48 -1.85", "O9 -0.78 1.35 -1.20", "O10 -0.94 3.17 -3.27", "O11 2.89 0.79 -4.20", "H 3.77 4.00 0.27", "H 4.15 2.37 -0.24", "H 4.65 3.77 -1.21", "H 1.39 2.84 0.37", "H 0.49 3.59 -0.94", "H 1.55 4.58 0.05", "N 1.77 0.21 1.08", "C 2.98 -0.52 0.77", "H 2.78 1.81 2.04", "H 1.07 1.62 2.46", "H 2.28 0.50 3.11", "H 2.79 -1.32 0.05", "H 3.39 -1.01 1.67", "H 3.79 0.11 0.36", "C -1.20 -0.16 2.79", "C -2.39 1.48 1.55", "H -0.37 -0.88 2.77", "H -2.12 -0.72 3.01", "H -1.02 0.52 3.64", "H -2.40 2.07 0.63", "H -3.36 0.97 1.65", "H -2.32 2.18 2.39", "C -2.11 -2.35 0.24", "C 0.15 -3.07 0.04", "H -2.81 -1.53 0.08", "H -2.51 -3.24 -0.29", "H -2.10 -2.61 1.31", "H 1.13 -2.89 -0.41", "H 0.31 -3.22 1.12", "H -0.23 -4.04 -0.35", "La -0.93 5.47 -2.99", "La -2.70 1.76 -2.62", "La 0.93 1.81 -2.86", "La 3.00 -1.50 -2.82", "La -0.88 -1.58 -2.91", "La -0.91 3.01 -5.81", "La 2.95 5.30 -2.96", "O -0.86 -3.89 -2.86", "La 5.19 1.77 -2.91", "O -2.91 -0.51 -2.40", "O 7.07 2.92 -2.14", "O -2.85 6.43 -2.15", "La 1.05 -0.39 -5.89", "La 3.03 3.00 -5.88", "O 1.42 4.23 -4.41", "O 2.68 -5.78 -4.45", "O -0.75 0.52 -4.32", "O 5.00 -0.43 -2.25", "La 4.99 -0.40 -5.92", "La 1.18 -5.03 -2.82", "O 1.03 6.43 -2.26", "O 4.88 3.76 -4.28", "O 1.02 1.90 -6.51", "O 1.24 -2.44 -4.38"]}, "run_times": ["the ground state of a slab in VASP, in PBEsol and then r²SCAN and then HSE06, with its answer to a field (127 atoms): 7,568 s on 16 vCPUs (AMD EPYC).", "a core hole of a slab in VASP, in PBEsol and then r²SCAN and then HSE06, 11 runs (127 atoms): 2,001 to 3,895 s each on 16 vCPUs (AMD EPYC, Intel Xeon)."]}